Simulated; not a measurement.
{"formula": "Ni3ZrS3", "space_group": "R-3", "property": "band gap", "method": {"name": "HSE06, without phonons or spin–orbit coupling", "program": "dft", "known_error": "In our tests HSE06 left no gap in two magnets that are measured to have one of about 1 eV or more."}, "notes": ["The calculation keeps the crystal's symmetry, so it could miss a gap that needs orbitals or charges to order, or atoms to pair.", "The remaining notes are on the crystal's structure and ground state.", "r²SCAN can give a metal moments that are too large, or that the real one lacks, and can choose the wrong order."], "structure": {"cell": {"a": 6.303, "c": 18.167}, "sites": [["Ni", "18f", 0.0029, 0.347, 0.3772], ["Zr", "6c", 0, 0, 0.1669], ["S", "18f", 0.0012, 0.3252, 0.5836]], "relaxed_in": "r²SCAN", "starting_structure": "a calculated one from the Alexandria database"}, "values": {"band_gap_eV": 0.0, "sizes_of_the_largest_moments_within_atomic_spheres_μB": {"Ni": 0.73}}, "ground_state": {"method": "r²SCAN", "program": "dft", "energy_above_hull_meV_per_atom": 72, "band_gap_eV": 0.0, "magnetic_order": "antiferromagnetic"}, "run_times": {"this_property": ["HSE06 single point with band energies, 2 runs (28 atoms, 49 k-points, bands at 9 k-points, spin-polarised): 2.2 min each on 32 vCPUs (AMD EPYC).", "PBEsol+U single point, 2 runs (28 atoms, 16 k-points, spin-polarised): 12 to 15 s each on 4 vCPUs (AMD EPYC).", "PBEsol+U search for the lowest filling of the orbitals (28 atoms, 16 k-points, spin-polarised, light settings): 35 s on 4 vCPUs (AMD EPYC).", "Together these used 2.4 vCPU-hours."]}}